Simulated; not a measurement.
{"material": "amorphous SiO₂/largely crystalline HfO₂ with an oxide layer of 50% B and 50% Lu", "family": "dipole layers between amorphous silica and largely crystalline hafnia", "design": {"dopant": "B", "codopant": "Lu", "share": 50}, "added_cations_1e14_per_cm2": {"B": 3.63, "Lu": 3.63}, "method": "Learned potentials made this structure. NEP89 quenched the two films, and PET-MAD relaxed them, and then, with every mass set to 25 u, melted the middle of the stack at 5000 K, held it at 3200 K for 4.5 ps, cooled it to 1400 K in 9 ps and then to 100 K, and relaxed it. r²SCAN at 500 eV (PAW, Γ point, dipole correction) then relaxed it for up to 12 steps, towards 0.12 eV/Å. Atoms tagged 0 stayed where the potentials put them, and those tagged 2 moved as one body. The undoped stacks' and crystalline oxides' values were calculated beforehand in the DFT code, with the same PAW files. A threshold shift is the vacuum step of a blank, which is the same stack with a layer of HfO₂, less this stack's.", "check_against_measurements": "This method missed its check: for six elements, differences between mean shifts were 0.32 V off, where 0.25 was allowed and predicting no change gives 0.44. That supports a large change's direction, and not its size. The other quantities are unchecked. No measured shift was compared for B. No measured shift was compared for Lu.", "limits": "There is no silicon channel, gate metal or fixed charge, and the layer was put at the interface by hand. The potentials have no explicit long-range electrostatics. PET-MAD's energies favour large dipoles more than r²SCAN's do, so it probably exaggerates differences between layers. The slab's free faces can set its gap. The melt's height is fixed by an assumed volume for each oxide, which the added thickness mostly repeats.", "note": "This is one small glass. Its step scatters from glass to glass by 0.6 to 1.2 V, depending on the layer, so only the mean of many is a prediction. A state's shares are as the DFT code divides it among the atoms, and another division would give other shares.", "zero_of_the_shifts": "The blank only adds HfO₂ to HfO₂, which should shift nothing, yet its vacuum step lies 0.26 ± 0.05 V from that of the stack with no layer, for an unknown cause. So the zero of these shifts is unsure by about that much, and those from the blank were mostly more negative than the measured ones. This layer's mean shift is negative from the blank and positive from the stack with no layer, so the calculation doesn't show which way it moves a threshold.", "threshold_shift_of_all_cells_V": {"mean": -0.141, "standard_error": 0.079, "cells": 125, "mean_from_the_stack_with_no_layer": 0.133}, "r2SCAN": {"vacuum_step_hafnia_less_silica_eV": -1.848, "slab_gap_eV": 3.996, "highest_filled_state_shares": {"O": 0.94, "Si": 0.01, "Hf": 0.03, "B": 0.01, "Lu": 0.01}, "lowest_empty_state_shares": {"O": 0.4, "Si": 0.0, "Hf": 0.6, "B": 0.0, "Lu": 0.0}, "threshold_shift_V": -0.048, "largest_force_left_eV_per_angstrom": 1.849, "dopants": {"B": {"effective_coordination_number": 3.23, "oxygen_bond_angstrom": 1.397, "share_of_its_oxygens_on_Si": 0.23, "share_of_its_oxygens_on_Hf": 0.62}, "Lu": {"effective_coordination_number": 5.64, "oxygen_bond_angstrom": 2.222, "share_of_its_oxygens_on_Si": 0.42, "share_of_its_oxygens_on_Hf": 0.68}}, "Si_O_Si_bridges": 42, "oxygens_on_one_Si": 12, "O_O_bonds": 0}, "structure_from_the_learned_potentials": {"cell_angstrom": [10.5, 10.5, 29.0], "elements": "O O O O Si Si O Si Si Si Si O O Si O O O O Si O O O Si O O O Si Si O Si Si Si Si O O O O Si O O O Si O Si O O O O Si O O O O O O Si Si O Si O O O O O Si O O O O Si O O Hf O O O O O O O O O O O O O O Hf O Hf O Hf O O Hf O O O O O Hf Hf O Hf O O O O O Hf O Hf Hf Hf O Hf O Hf O Hf O O O O O O Hf Hf Hf O Hf O O O Hf Hf Hf O O O O Hf Hf O B B O O O O O O Lu O O Lu B Lu O O O O Lu B", "tags": "11100110101111110100100100100100010101110111101110000011010011101010010111211112112221122211221212112121222222211222121212121112221211212112111211111111111111111111", "positions_angstrom": [[1.092, 2.706, 9.882], [1.969, 4.317, 14.068], [2.434, 6.606, 12.965], [1.158, 9.436, 7.462], [10.282, 9.322, 8.268], [4.886, 6.323, 16.209], [2.301, 2.218, 12.061], [3.871, 9.848, 6.776], [2.726, 4.346, 15.505], [7.702, 5.45, 6.728], [3.749, 0.277, 9.675], [4.086, 6.962, 10.863], [1.388, 4.801, 11.442], [5.62, 8.517, 14.297], [4.264, 1.734, 13.226], [7.332, 4.218, 12.958], [6.388, 6.367, 6.528], [1.626, 4.335, 16.736], [8.786, 3.986, 9.121], [4.925, 8.612, 6.606], [10.189, 4.735, 9.4], [4.45, 1.598, 9.098], [5.206, 7.167, 7.289], [8.392, 6.301, 15.657], [5.641, 7.363, 8.854], [8.546, 9.056, 5.688], [3.58, 7.556, 12.279], [4.771, 2.083, 7.584], [7.656, 3.997, 5.993], [1.16, 4.34, 9.909], [1.164, 9.407, 5.85], [3.706, 4.853, 8.184], [9.131, 0.048, 6.091], [4.81, 4.896, 9.336], [3.899, 6.18, 7.249], [8.049, 3.57, 10.473], [9.299, 10.493, 7.721], [6.844, 4.076, 11.456], [6.586, 0.863, 12.774], [4.896, 7.539, 13.228], [9.624, 7.906, 7.808], [9.968, 9.749, 11.418], [10.367, 5.856, 13.38], [7.676, 10.254, 13.057], [4.718, 0.249, 11.022], [0.422, 7.996, 5.442], [2.227, 0.403, 10.158], [6.428, 5.622, 11.015], [5.305, 6.27, 10.048], [3.931, 3.467, 7.352], [6.352, 2.299, 7.452], [4.395, 0.877, 6.541], [0.125, 0.099, 5.384], [2.744, 9.601, 5.591], [4.899, 9.861, 14.677], [1.394, 1.524, 10.932], [9.46, 7.758, 6.172], [9.234, 2.986, 15.4], [7.792, 2.586, 6.798], [8.871, 6.288, 5.952], [9.112, 9.06, 15.648], [8.373, 9.94, 11.623], [5.707, 2.885, 11.338], [8.246, 1.367, 5.809], [5.306, 1.451, 11.993], [8.867, 2.793, 8.01], [2.221, 0.996, 14.108], [2.251, 5.004, 8.883], [7.91, 5.144, 8.333], [1.364, 5.391, 12.952], [3.472, 9.816, 8.364], [10.326, 9.284, 9.902], [1.875, 0.886, 19.219], [6.95, 8.001, 18.483], [1.629, 9.52, 23.613], [2.099, 1.204, 17.333], [6.616, 4.787, 18.148], [3.774, 3.111, 15.711], [9.631, 7.624, 17.857], [6.871, 6.022, 23.615], [5.895, 9.5, 19.923], [0.218, 10.089, 18.738], [1.943, 7.77, 21.796], [9.686, 9.525, 23.563], [9.683, 6.029, 23.57], [8.972, 1.654, 17.296], [0.89, 5.547, 19.427], [5.724, 0.772, 23.184], [4.474, 4.279, 21.603], [8.316, 6.025, 22.093], [3.497, 6.092, 19.948], [8.059, 6.232, 17.823], [4.473, 0.772, 21.598], [7.199, 4.274, 21.8], [9.848, 4.074, 19.482], [7.198, 0.773, 21.799], [3.965, 4.285, 18.163], [4.429, 6.032, 23.561], [6.127, 6.192, 20.261], [9.281, 4.587, 17.706], [5.728, 4.274, 23.187], [4.998, 0.834, 19.489], [7.198, 7.774, 21.802], [5.241, 4.537, 19.718], [1.947, 0.772, 21.796], [9.726, 0.774, 21.609], [9.685, 2.523, 23.564], [6.872, 9.524, 23.616], [1.944, 4.276, 21.79], [3.061, 9.521, 22.079], [4.43, 9.525, 23.552], [8.991, 0.758, 19.158], [0.624, 8.967, 16.843], [0.481, 0.772, 23.19], [9.725, 4.276, 21.61], [5.723, 7.773, 23.188], [3.235, 9.92, 19.771], [0.482, 4.272, 23.191], [1.635, 7.682, 18.226], [0.479, 7.771, 23.194], [4.468, 6.865, 17.721], [1.628, 6.018, 23.614], [0.405, 2.39, 18.987], [1.628, 2.526, 23.607], [7.048, 2.602, 16.125], [3.237, 2.174, 19.966], [5.376, 3.173, 17.149], [3.064, 6.023, 22.082], [8.314, 9.524, 22.092], [4.431, 2.524, 23.552], [2.518, 5.822, 18.147], [6.872, 2.523, 23.611], [8.406, 9.381, 19.986], [0.09, 0.294, 15.665], [8.316, 2.523, 22.09], [5.106, 7.646, 19.557], [3.063, 2.525, 22.077], [5.842, 2.644, 19.332], [8.514, 2.557, 20.007], [9.726, 7.77, 21.61], [2.91, 8.997, 12.291], [9.486, 7.401, 14.347], [10.485, 7.391, 19.577], [4.473, 7.772, 21.6], [2.903, 1.661, 13.145], [9.415, 10.3, 15.164], [5.711, 4.97, 15.852], [10.348, 8.802, 12.729], [0.172, 0.716, 11.627], [4.784, 1.219, 17.509], [7.152, 8.807, 13.675], [8.708, 0.391, 14.151], [7.658, 4.416, 14.907], [3.332, 5.874, 15.812], [8.865, 6.056, 19.841], [0.46, 2.43, 16.687], [7.174, 9.32, 19.125], [3.633, 0.63, 15.784], [0.685, 7.715, 15.188], [2.377, 9.393, 15.977], [7.26, 0.062, 18.394], [5.732, 7.538, 15.595], [1.683, 9.377, 13.898], [8.389, 2.352, 16.277]]}, "structure_after_r2SCAN": {"cell_angstrom": [10.5, 10.5, 29.0], "elements": "O O O O Si Si O Si Si Si Si O O Si O O O O Si O O O Si O O O Si Si O Si Si Si Si O O O O Si O O O Si O Si O O O O Si O O O O O O Si Si O Si O O O O O Si O O O O Si O O Hf O O O O O O O O O O O O O O Hf O Hf O Hf O O Hf O O O O O Hf Hf O Hf O O O O O Hf O Hf Hf Hf O Hf O Hf O Hf O O O O O O Hf Hf Hf O Hf O O O Hf Hf Hf O O O O Hf Hf O B B O O O O O O Lu O O Lu B Lu O O O O Lu B", "tags": "11100110101111110100100100100100010101110111101110000011010011101010010111211112112221122211221212112121222222211222121212121112221211212112111211111111111111111111", "positions_angstrom": [[1.135, 2.755, 9.988], [2.354, 4.316, 13.981], [2.591, 6.667, 13.0], [1.158, 9.436, 7.462], [10.282, 9.322, 8.268], [5.481, 6.201, 15.904], [2.388, 2.232, 12.123], [3.871, 9.848, 6.776], [3.208, 4.298, 15.362], [7.702, 5.45, 6.728], [3.772, 0.269, 9.66], [4.07, 6.922, 10.823], [1.469, 4.885, 11.47], [5.995, 8.555, 14.056], [4.275, 1.453, 13.278], [7.533, 4.214, 12.92], [6.388, 6.367, 6.528], [2.19, 4.218, 16.642], [8.786, 3.986, 9.121], [4.925, 8.612, 6.606], [10.179, 4.716, 9.48], [4.45, 1.598, 9.098], [5.206, 7.167, 7.289], [8.735, 6.322, 15.66], [5.641, 7.363, 8.854], [8.546, 9.056, 5.688], [3.596, 7.668, 12.184], [4.771, 2.083, 7.584], [7.656, 3.997, 5.993], [1.18, 4.392, 9.965], [1.164, 9.407, 5.85], [3.706, 4.853, 8.184], [9.131, 0.048, 6.091], [4.838, 4.882, 9.312], [3.899, 6.18, 7.249], [7.958, 3.519, 10.412], [9.299, 10.493, 7.721], [6.862, 4.079, 11.492], [6.687, 0.892, 12.679], [4.962, 7.944, 13.004], [9.624, 7.906, 7.808], [10.079, 9.761, 11.355], [10.588, 5.785, 13.567], [7.874, 10.349, 12.88], [4.766, 0.229, 10.995], [0.422, 7.996, 5.442], [2.265, 0.479, 10.121], [6.416, 5.615, 11.05], [5.314, 6.255, 10.044], [3.931, 3.467, 7.352], [6.352, 2.299, 7.452], [4.395, 0.877, 6.541], [0.125, 0.099, 5.384], [2.744, 9.601, 5.591], [5.637, 9.876, 14.802], [1.492, 1.558, 10.974], [9.46, 7.758, 6.172], [9.896, 2.906, 15.207], [7.792, 2.586, 6.798], [8.871, 6.288, 5.952], [8.908, 9.07, 15.372], [8.546, 10.182, 11.418], [5.631, 2.943, 11.5], [8.246, 1.367, 5.809], [5.348, 1.413, 11.985], [8.867, 2.793, 8.01], [2.212, 1.416, 14.372], [2.251, 5.004, 8.883], [7.91, 5.144, 8.333], [1.56, 5.425, 13.002], [3.472, 9.816, 8.364], [10.469, 9.299, 9.871], [2.602, 0.795, 19.093], [7.566, 8.286, 18.124], [2.47, 9.572, 23.335], [2.462, 0.468, 17.08], [7.244, 4.76, 17.765], [4.247, 3.052, 15.536], [10.311, 7.717, 17.592], [7.713, 6.074, 23.338], [6.632, 9.541, 19.819], [0.994, 9.871, 18.885], [2.785, 7.822, 21.518], [10.528, 9.577, 23.285], [10.524, 6.081, 23.292], [9.7, 1.621, 17.124], [1.644, 5.658, 19.169], [6.565, 0.824, 22.906], [5.315, 4.332, 21.325], [9.157, 6.078, 21.816], [4.312, 6.167, 19.674], [8.605, 6.335, 17.813], [5.315, 0.825, 21.32], [8.04, 4.326, 21.522], [10.702, 4.122, 19.156], [8.04, 0.826, 21.522], [4.624, 4.301, 17.95], [5.271, 6.084, 23.283], [7.004, 6.356, 19.655], [9.871, 4.687, 17.565], [6.569, 4.326, 22.91], [5.81, 0.882, 19.21], [8.039, 7.826, 21.524], [5.993, 4.664, 19.392], [2.788, 0.824, 21.518], [10.567, 0.826, 21.332], [10.527, 2.576, 23.287], [7.714, 9.576, 23.338], [2.785, 4.328, 21.512], [3.903, 9.574, 21.802], [5.272, 9.577, 23.275], [9.766, 0.835, 18.99], [1.609, 9.14, 16.683], [1.322, 0.824, 22.913], [10.566, 4.328, 21.333], [6.564, 7.825, 22.91], [4.031, 9.836, 19.559], [1.323, 4.325, 22.913], [2.457, 7.744, 17.905], [1.32, 7.823, 22.916], [5.192, 6.88, 17.387], [2.469, 6.071, 23.336], [1.166, 2.29, 18.705], [2.47, 2.578, 23.329], [7.726, 2.56, 16.013], [3.94, 2.151, 19.687], [5.998, 3.159, 16.888], [3.905, 6.076, 21.804], [9.155, 9.576, 21.814], [5.272, 2.577, 23.274], [3.219, 5.811, 17.916], [7.714, 2.576, 23.334], [9.115, 9.436, 19.703], [0.265, 0.05, 15.485], [9.157, 2.576, 21.812], [5.772, 7.815, 19.208], [3.904, 2.577, 21.8], [6.515, 2.731, 19.039], [9.317, 2.634, 19.754], [10.567, 7.823, 21.332], [2.79, 9.043, 12.014], [9.663, 7.51, 14.372], [11.203, 7.594, 19.26], [5.314, 7.824, 21.322], [2.933, 1.783, 13.27], [9.5, 10.21, 15.0], [6.224, 4.811, 15.544], [10.351, 8.755, 12.596], [0.392, 0.639, 11.733], [5.245, 1.222, 17.294], [7.402, 8.829, 13.247], [8.933, 0.471, 13.964], [8.35, 4.403, 14.779], [3.867, 5.801, 15.651], [9.646, 6.158, 19.655], [1.188, 2.142, 16.173], [7.832, 9.468, 18.942], [4.186, 0.642, 15.481], [0.871, 8.031, 15.086], [2.99, 9.341, 15.25], [7.844, 0.33, 18.384], [6.238, 7.311, 15.054], [1.636, 9.623, 13.621], [9.064, 2.319, 16.135]]}, "run_times": ["melt and quench of 2 cells with the learned potential PET-MAD, 64 runs (164 atoms): 3,859 to 5,714 s each on 4 vCPUs (AMD EPYC, Intel Xeon).", "r²SCAN relaxation, 127 runs (164 atoms): 118 to 786 s each on 16 vCPUs (AMD EPYC, Intel Xeon).", "HSE06 single point, 4 runs (164 atoms): 453 to 815 s each on 16 vCPUs (AMD EPYC, Intel Xeon)."]}